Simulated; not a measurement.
{"formula": "BiVO4", "space_group": "I4_1/amd", "property": "relaxed structure and ground state", "method": {"name": "r²SCANh", "program": "dft", "in_general": "The crystal is relaxed with density functional theory in a plane-wave PAW code, using r²SCANh, a hybrid of r²SCAN with a tenth of exact exchange, with spin. DFT starts from a learned potential's guess (PET-MAD or PET-OMat) where that lies near the starting structure, and from the starting structure too where the guess goes far. A few collinear magnetic orders are tried wherever a moment survives, and the relaxation keeps the starting symmetry unless such an order lowers it. All this is at 0 K, for perfectly ordered crystals, without zero-point energy, spin–orbit coupling, a Hubbard U or long-range dispersion forces. Here r²SCAN relaxes each crystal first and searches its magnetic orders. r²SCANh then relaxes it again on a coarser k-mesh, and its energy is corrected to the usual mesh by the change that r²SCAN shows between the two. That leaves an error of about 2 meV per atom in an insulator, and up to 20 in a metal. Where both functionals give a crystal no moments and a gap of over 0.15 eV, and r²SCAN shows that the coarser mesh displaces its structure, that is corrected in the same way.", "caveats": ["Spin–orbit coupling, which is left out, may narrow this gap. In our tests on 266 insulators with bismuth, pooled over methods from PBE and r²SCAN to hybrids and G₀W₀, it took 0.45 eV off the gap in the median, and up to 1.7."]}, "structure": {"origin_choice": 2, "cell": {"a": 7.285, "c": 6.423}, "sites": [["Bi", "4a", 0, 0.75, 0.125], ["V", "4b", 0, 0.25, 0.375], ["O", "16h", 0, 0.0693, 0.2062]], "relaxed_in": "r²SCANh", "starting_structure": "a measured one from the Crystallography Open Database", "before_relaxation": {"space_group": "I4_1/amd", "origin_choice": 2, "cell": {"a": 7.303, "c": 6.584}, "sites": [["Bi", "4a", 0, 0.75, 0.125], ["V", "4b", 0, 0.25, 0.375], ["O", "16h", 0, 0.072, 0.208]]}}, "values": {"volume_Å3_per_atom": 14.2, "density_g_per_cm3": 6.31, "band_gap_eV": 3.6, "least_direct_gap_eV": 3.6, "magnetic_order": "none"}, "measured": ["Measured at an unlisted temperature: a = 7.303 Å and c = 6.584 Å (Neues Jahrbuch für Mineralogie, Monatshefte, page 151, 1981; COD 9011741). The relaxed volume is 2.9% smaller. In the measured cell, the relaxed fractional coordinates put every atom within 0.03 Å of its measured place."], "notes_on_the_results": {"notes": ["Relaxed BiVO₄: space group I4_1/amd, 12 atoms in the primitive cell, 14.20 Å³ per atom, 6.31 g/cm³", "Neighbours: Bi has 8 O (4 at 2.38 and 4 at 2.50 Å) [distorted BiO₈ triangular dodecahedron]. V has 4 O at 1.71 Å [VO₄ tetrahedron, angles 101 to 114°]. O has 1 V at 1.71 Å and 2 Bi at 2.38 and 2.50 Å. The shortest Bi–V distance is 3.21 Å, Bi–Bi 3.98 Å and V–V 3.98 Å.", "Formation energy: −2.100 eV per atom, from rhombohedral Bi (space group R-3m), bcc V (space group Im-3m) and O₂ molecules.", "Magnetism: no moments.", "r²SCAN had relaxed the crystal to 14.32 Å³ per atom.", "Band gap (r²SCANh): 3.60 eV, direct, at a point near k = (0.02, 0, 0.66). Spin–orbit coupling, which is left out, may narrow this gap. In our tests on 266 insulators with bismuth, pooled over methods from PBE and r²SCAN to hybrids and G₀W₀, it took 0.45 eV off the gap in the median, and up to 1.7. On this structure r²SCAN's gap is 2.89 eV, and direct. Here k is in the reciprocal axes of the conventional cell."]}, "run_times": {"this_calculation": ["r²SCAN single point, 4 runs (12 atoms): from 4 s (4×4×4 k-mesh, spin-polarised) to 10 s (6×6×6 k-mesh) on 4 vCPUs, summing to 27 s.", "r²SCAN relaxation (12 atoms, 4×4×4 k-mesh, 7 steps): 8 s on 4 vCPUs (AMD EPYC).", "r²SCANh relaxation (12 atoms, 3×3×3 k-mesh, 5 steps): 18 s on 16 vCPUs (AMD EPYC).", "r²SCAN single point with band energies, 3 runs (12 atoms, 4×4×4 k-mesh): from 5 s (bands at 32 k-points) to 9 s (bands at 17 k-points) on 4 vCPUs, summing to 22 s.", "r²SCANh single point with band energies (12 atoms, 4×4×4 k-mesh, bands at 3 k-points): 16 s on 16 vCPUs (AMD EPYC).", "Together these used 13 vCPU-minutes."]}}